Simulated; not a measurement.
{"formula": "CuAlTeSe", "space_group": "I2_12_12_1", "property": "elastic stiffness", "method": {"name": "r²SCAN, from the stresses under strains of about 1% with the atoms relaxed, at 0 K", "program": "dft", "known_error": "In our tests of r²SCAN on semiconductors and insulators without moments, the bulk modulus was typically 6% from the measured one (167 crystals), and the shear modulus 4%, mostly too high (57)."}, "notes": ["The constants are the independent ones, in Voigt's notation, with x along a and y in the plane of a and b.", "The first three moduli are a polycrystal's, as Hill's means of Reuss's and Voigt's bounds, and they give the sound speeds and the Debye temperature. The hydrostatic bulk modulus is a single crystal's, in the limit of zero pressure. The minimum conductivity is Cahill's estimate of what vibrations alone would carry in the same solid fully disordered, at high temperature, and isn't the crystal's.", "An elastically stable crystal can still have unstable vibrations.", "The values leave out spin–orbit coupling.", "The remaining notes are on the crystal's structure and ground state.", "r²SCAN puts Cu's and Ag's filled d levels too high, so such a compound's gap is typically 0.6 to 1.1 eV too narrow, and can close.", "With spin–orbit coupling a gap in r²SCAN is usually too narrow, so it needn't be nearer the real one than the gap without."], "structure": {"cell": {"a": 5.835, "b": 5.831, "c": 11.495}, "sites": [["Cu", "4c", 0, 0.25, 0.1362], ["Al", "4c", 0, 0.25, 0.6341], ["Te", "4b", 0.25, 0.0091, 0], ["Se", "4a", 0.7447, 0, 0.25]], "relaxed_in": "r²SCAN", "starting_structure": "a calculated one from the Open Quantum Materials Database"}, "values": {"bulk_modulus_GPa": 62.1, "shear_modulus_GPa": 28.7, "young_modulus_GPa": 74.7, "poisson_ratio": 0.3, "elastically_stable": true, "elastic_constants_GPa": {"C11": 84.0, "C12": 48.5, "C13": 50.4, "C22": 88.4, "C23": 50.8, "C33": 86.9, "C44": 38.7, "C55": 39.2, "C66": 39.0}, "density_g_per_cm3": 5.05, "hydrostatic_bulk_modulus_GPa": 62.1, "bulk_modulus_bounds_GPa": [62.1, 62.1], "shear_modulus_bounds_GPa": [26.8, 30.7], "universal_anisotropy_index": 0.73, "bulk_over_shear_modulus": 2.16, "young_moduli_along_x_y_z_GPa": [48.6, 52.1, 48.9], "linear_compressibilities_along_x_y_z_per_TPa": [5.87, 5.17, 5.08], "longitudinal_sound_speed_km_per_s": 4.46, "transverse_sound_speed_km_per_s": 2.39, "mean_sound_speed_km_per_s": 2.67, "debye_temperature_K": 273, "minimum_lattice_thermal_conductivity_W_per_m_K": 0.61}, "ground_state": {"method": "r²SCAN", "program": "dft", "energy_above_hull_meV_per_atom": 26, "magnetic_order": "none"}, "run_times": {"this_property": ["r²SCAN relaxation in a fixed cell for the elastic constants, 6 runs (8 atoms, 96 k-points, 4 steps): 11 to 21 s each on 16 vCPUs (AMD EPYC), summing to 1.7 min."]}}